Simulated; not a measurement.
{"formula": "C29H35NO6", "space_group": "P1", "property": "electric field gradients and quadrupole couplings", "method": {"name": "r²SCAN+rVV10", "program": "dft", "known_error": "In our tests on 74 crystals, 83 quadrupole couplings of various elements lay typically 10% from the measured ones, and within 25% four times in five, though small ones can be far off."}, "notes": ["The gradients are for atoms at rest. Vzz is the tensor's principal value of largest size. A coupling is the size of eQVzz/h, for the isotope's tabulated quadrupole moment Q (Stone, IAEA, INDC(NDS)-0833, 2021). A site's number counts its element's sites in the structure's order.", "Our tests had no ²H, and no ¹⁴N in a molecule. Where water or a CH₃, NH₃ or NH₄ group turns, a measured coupling is an average, and can be far smaller.", "The remaining notes are on the crystal's structure and ground state.", "In a crystal of molecules, the gap in r²SCAN+rVV10 was typically 35 to 45% narrower than by G₀W₀ in our tests."], "caution": "Some of these results are doubtful; see the notes after them.", "structure": {"cell": {"a": 5.687, "b": 9.931, "c": 12.221, "alpha": 113.1, "beta": 91.66, "gamma": 96.35}, "sites": [["C", "1a", 0, 0, 0], ["C", "1a", -0.0029, 0.6361, 0.7239], ["C", "1a", 0.02, 0.5878, 0.0583], ["C", "1a", 0.0446, 0.3642, 0.5446], ["C", "1a", 0.1144, 0.76, 0.4152], ["C", "1a", 0.2003, 0.619, 0.6614], ["C", "1a", 0.2234, 0.4825, 0.572], ["C", "1a", 0.2769, 0.5593, 0.059], ["C", "1a", 0.3053, 0.4348, 0.0989], ["C", "1a", 0.3107, 0.0906, 0.7717], ["C", "1a", 0.3605, 0.1393, 0.6816], ["C", "1a", 0.3778, 0.5296, 0.9391], ["C", "1a", 0.3942, 0.1472, 0.2647], ["C", "1a", 0.4519, 0.8168, 0.1484], ["C", "1a", 0.4813, 0.1182, 0.8646], ["C", "1a", 0.5488, 0.1735, 0.4701], ["C", "1a", 0.5846, 0.2138, 0.681], ["C", "1a", 0.5886, 0.2023, 0.3632], ["C", "1a", 0.6144, 0.0717, 0.2454], ["C", "1a", 0.6513, 0.254, 0.5809], ["C", "1a", 0.7007, 0.1972, 0.8675], ["C", "1a", 0.7434, 0.5935, 0.4031], ["C", "1a", 0.752, 0.2438, 0.7767], ["C", "1a", 0.7699, 0.9048, 0.3205], ["C", "1a", 0.7717, 0.1034, 0.1611], ["C", "1a", 0.7889, 0.8583, 0.5489], ["C", "1a", 0.8196, 0.5177, 0.6977], ["C", "1a", 0.8489, 0.751, 0.4281], ["C", "1a", 0.8403, 0.3803, 0.607], ["H", "1a", -0.0003, 0.6814, 0.035], ["H", "1a", 0.0637, 0.2573, 0.4757], ["H", "1a", 0.1057, 0.1081, 0.0294], ["H", "1a", 0.1134, 0.9137, 0.9739], ["H", "1a", 0.1536, 0.6982, 0.3235], ["H", "1a", 0.1993, 0.8732, 0.4438], ["H", "1a", 0.1358, 0.0334, 0.7701], ["H", "1a", 0.1907, 0.7102, 0.471], ["H", "1a", 0.2029, 0.3333, 0.0354], ["H", "1a", 0.2389, 0.4587, 0.1866], ["H", "1a", 0.2239, 0.121, 0.6116], ["H", "1a", 0.2361, 0.0845, 0.2766], ["H", "1a", 0.3011, 0.4197, 0.8757], ["H", "1a", 0.3402, 0.7113, 0.6831], ["H", "1a", 0.3823, 0.4672, 0.5241], ["H", "1a", 0.3386, 0.6104, 0.9039], ["H", "1a", 0.3721, 0.2131, 0.2136], ["H", "1a", 0.444, 0.0811, 0.9355], ["H", "1a", 0.4176, 0.0792, 0.4572], ["H", "1a", 0.4909, 0.4171, 0.1025], ["H", "1a", 0.5693, 0.5301, 0.9472], ["H", "1a", 0.5503, 0.5849, 0.4022], ["H", "1a", 0.5972, 0.8492, 0.5556], ["H", "1a", 0.6627, 0.531, 0.7474], ["H", "1a", 0.7035, 0.3016, 0.3733], ["H", "1a", 0.7902, 0.5167, 0.3169], ["H", "1a", 0.812, 0.5622, 0.4729], ["H", "1a", 0.8305, 0.2228, 0.9419], ["H", "1a", 0.8707, 0.8316, 0.6185], ["H", "1a", 0.8547, 0.9719, 0.5639], ["H", "1a", 0.8702, 0.9863, 0.9277], ["H", "1a", 0.9254, 0.3025, 0.7785], ["H", "1a", 0.9153, 0.4894, 0.9916], ["H", "1a", 0.9488, 0.6071, 0.1444], ["H", "1a", 0.9774, 0.7417, 0.794], ["O", "1a", 0.3683, 0.8478, 0.0704], ["O", "1a", 0.4227, 0.6867, 0.1549], ["O", "1a", 0.7164, 0.7809, 0.3352], ["O", "1a", 0.7955, 0.2201, 0.1497], ["O", "1a", 0.8767, 0.9865, 0.0968], ["O", "1a", 0.9415, 0.9971, 0.3661], ["N", "1a", 0.5965, 0.9261, 0.2454]], "relaxed_in": "r²SCAN+rVV10", "starting_structure": "a measured one from the Crystallography Open Database"}, "values": {"sites": {"C1": {"Vzz_1e21_V_per_m2": 4.97, "asymmetry": 0.16}, "C2": {"Vzz_1e21_V_per_m2": 2.9, "asymmetry": 0.18}, "C3": {"Vzz_1e21_V_per_m2": 0.76, "asymmetry": 0.44}, "C4": {"Vzz_1e21_V_per_m2": 3.05, "asymmetry": 0.1}, "C5": {"Vzz_1e21_V_per_m2": 0.86, "asymmetry": 0.32}, "C6": {"Vzz_1e21_V_per_m2": 2.85, "asymmetry": 0.2}, "C7": {"Vzz_1e21_V_per_m2": 3.07, "asymmetry": 0.11}, "C8": {"Vzz_1e21_V_per_m2": 5.27, "asymmetry": 0.02}, "C9": {"Vzz_1e21_V_per_m2": 0.7, "asymmetry": 0.32}, "C10": {"Vzz_1e21_V_per_m2": 2.94, "asymmetry": 0.18}, "C11": {"Vzz_1e21_V_per_m2": 2.74, "asymmetry": 0.15}, "C12": {"Vzz_1e21_V_per_m2": 0.88, "asymmetry": 0.52}, "C13": {"Vzz_1e21_V_per_m2": 2.06, "asymmetry": 0.53}, "C14": {"Vzz_1e21_V_per_m2": 2.09, "asymmetry": 0.94}, "C15": {"Vzz_1e21_V_per_m2": 2.89, "asymmetry": 0.16}, "C16": {"Vzz_1e21_V_per_m2": 2.26, "asymmetry": 0.6}, "C17": {"Vzz_1e21_V_per_m2": 2.73, "asymmetry": 0.37}, "C18": {"Vzz_1e21_V_per_m2": 2.05, "asymmetry": 0.32}, "C19": {"Vzz_1e21_V_per_m2": -3.48, "asymmetry": 0.8}, "C20": {"Vzz_1e21_V_per_m2": 1.99, "asymmetry": 0.74}, "C21": {"Vzz_1e21_V_per_m2": 3.11, "asymmetry": 0.08}, "C22": {"Vzz_1e21_V_per_m2": 0.74, "asymmetry": 0.08}, "C23": {"Vzz_1e21_V_per_m2": 2.86, "asymmetry": 0.16}, "C24": {"Vzz_1e21_V_per_m2": 2.15, "asymmetry": 0.88}, "C25": {"Vzz_1e21_V_per_m2": -3.37, "asymmetry": 0.97}, "C26": {"Vzz_1e21_V_per_m2": 0.73, "asymmetry": 0.33}, "C27": {"Vzz_1e21_V_per_m2": 2.88, "asymmetry": 0.13}, "C28": {"Vzz_1e21_V_per_m2": 5.31, "asymmetry": 0.03}, "C29": {"Vzz_1e21_V_per_m2": 2.64, "asymmetry": 0.39}, "H1": {"Vzz_1e21_V_per_m2": 2.8, "asymmetry": 0.02, "isotope": "2H", "quadrupole_coupling_size_MHz": 0.193, "highest_NQR_line_MHz": 0.146}, "H2": {"Vzz_1e21_V_per_m2": 2.79, "asymmetry": 0.05, "isotope": "2H", "quadrupole_coupling_size_MHz": 0.193, "highest_NQR_line_MHz": 0.147}, "H3": {"Vzz_1e21_V_per_m2": 2.77, "asymmetry": 0.09, "isotope": "2H", "quadrupole_coupling_size_MHz": 0.192, "highest_NQR_line_MHz": 0.148}, "H4": {"Vzz_1e21_V_per_m2": 2.76, "asymmetry": 0.09, "isotope": "2H", "quadrupole_coupling_size_MHz": 0.191, "highest_NQR_line_MHz": 0.147}, "H5": {"Vzz_1e21_V_per_m2": 2.82, "asymmetry": 0.02, "isotope": "2H", "quadrupole_coupling_size_MHz": 0.195, "highest_NQR_line_MHz": 0.147}, "H6": {"Vzz_1e21_V_per_m2": 2.89, "asymmetry": 0.03, "isotope": "2H", "quadrupole_coupling_size_MHz": 0.2, "highest_NQR_line_MHz": 0.151}, "H7": {"Vzz_1e21_V_per_m2": 2.89, "asymmetry": 0.06, "isotope": "2H", "quadrupole_coupling_size_MHz": 0.2, "highest_NQR_line_MHz": 0.153}, "H8": {"Vzz_1e21_V_per_m2": 2.79, "asymmetry": 0.04, "isotope": "2H", "quadrupole_coupling_size_MHz": 0.193, "highest_NQR_line_MHz": 0.146}, "H9": {"Vzz_1e21_V_per_m2": 2.86, "asymmetry": 0.05, "isotope": "2H", "quadrupole_coupling_size_MHz": 0.197, "highest_NQR_line_MHz": 0.15}, "H10": {"Vzz_1e21_V_per_m2": 2.81, "asymmetry": 0.04, "isotope": "2H", "quadrupole_coupling_size_MHz": 0.194, "highest_NQR_line_MHz": 0.148}, "H11": {"Vzz_1e21_V_per_m2": 2.85, "asymmetry": 0.07, "isotope": "2H", "quadrupole_coupling_size_MHz": 0.197, "highest_NQR_line_MHz": 0.151}, "H12": {"Vzz_1e21_V_per_m2": 2.77, "asymmetry": 0.07, "isotope": "2H", "quadrupole_coupling_size_MHz": 0.191, "highest_NQR_line_MHz": 0.147}, "H13": {"Vzz_1e21_V_per_m2": 2.79, "asymmetry": 0.04, "isotope": "2H", "quadrupole_coupling_size_MHz": 0.193, "highest_NQR_line_MHz": 0.146}, "H14": {"Vzz_1e21_V_per_m2": 2.87, "asymmetry": 0.06, "isotope": "2H", "quadrupole_coupling_size_MHz": 0.199, "highest_NQR_line_MHz": 0.152}, "H15": {"Vzz_1e21_V_per_m2": 2.89, "asymmetry": 0.06, "isotope": "2H", "quadrupole_coupling_size_MHz": 0.2, "highest_NQR_line_MHz": 0.153}, "H16": {"Vzz_1e21_V_per_m2": 2.83, "asymmetry": 0.04, "isotope": "2H", "quadrupole_coupling_size_MHz": 0.195, "highest_NQR_line_MHz": 0.148}, "H17": {"Vzz_1e21_V_per_m2": 2.9, "asymmetry": 0.04, "isotope": "2H", "quadrupole_coupling_size_MHz": 0.201, "highest_NQR_line_MHz": 0.152}, "H18": {"Vzz_1e21_V_per_m2": 2.89, "asymmetry": 0.06, "isotope": "2H", "quadrupole_coupling_size_MHz": 0.199, "highest_NQR_line_MHz": 0.153}, "H19": {"Vzz_1e21_V_per_m2": 2.82, "asymmetry": 0.08, "isotope": "2H", "quadrupole_coupling_size_MHz": 0.195, "highest_NQR_line_MHz": 0.15}, "H20": {"Vzz_1e21_V_per_m2": 2.77, "asymmetry": 0.03, "isotope": "2H", "quadrupole_coupling_size_MHz": 0.192, "highest_NQR_line_MHz": 0.145}, "H21": {"Vzz_1e21_V_per_m2": 2.84, "asymmetry": 0.04, "isotope": "2H", "quadrupole_coupling_size_MHz": 0.196, "highest_NQR_line_MHz": 0.149}, "H22": {"Vzz_1e21_V_per_m2": 2.81, "asymmetry": 0.03, "isotope": "2H", "quadrupole_coupling_size_MHz": 0.194, "highest_NQR_line_MHz": 0.147}, "H23": {"Vzz_1e21_V_per_m2": 2.8, "asymmetry": 0.03, "isotope": "2H", "quadrupole_coupling_size_MHz": 0.193, "highest_NQR_line_MHz": 0.146}, "H24": {"Vzz_1e21_V_per_m2": 2.86, "asymmetry": 0.07, "isotope": "2H", "quadrupole_coupling_size_MHz": 0.198, "highest_NQR_line_MHz": 0.151}, "H25": {"Vzz_1e21_V_per_m2": 2.84, "asymmetry": 0.06, "isotope": "2H", "quadrupole_coupling_size_MHz": 0.197, "highest_NQR_line_MHz": 0.151}, "H26": {"Vzz_1e21_V_per_m2": 2.75, "asymmetry": 0.04, "isotope": "2H", "quadrupole_coupling_size_MHz": 0.19, "highest_NQR_line_MHz": 0.144}, "H27": {"Vzz_1e21_V_per_m2": 2.77, "asymmetry": 0.04, "isotope": "2H", "quadrupole_coupling_size_MHz": 0.192, "highest_NQR_line_MHz": 0.146}, "H28": {"Vzz_1e21_V_per_m2": 2.86, "asymmetry": 0.05, "isotope": "2H", "quadrupole_coupling_size_MHz": 0.198, "highest_NQR_line_MHz": 0.151}, "H29": {"Vzz_1e21_V_per_m2": 2.81, "asymmetry": 0.03, "isotope": "2H", "quadrupole_coupling_size_MHz": 0.194, "highest_NQR_line_MHz": 0.147}, "H30": {"Vzz_1e21_V_per_m2": 2.81, "asymmetry": 0.02, "isotope": "2H", "quadrupole_coupling_size_MHz": 0.194, "highest_NQR_line_MHz": 0.146}, "H31": {"Vzz_1e21_V_per_m2": 2.72, "asymmetry": 0.09, "isotope": "2H", "quadrupole_coupling_size_MHz": 0.188, "highest_NQR_line_MHz": 0.145}, "H32": {"Vzz_1e21_V_per_m2": 2.86, "asymmetry": 0.07, "isotope": "2H", "quadrupole_coupling_size_MHz": 0.198, "highest_NQR_line_MHz": 0.152}, "H33": {"Vzz_1e21_V_per_m2": 2.8, "asymmetry": 0.04, "isotope": "2H", "quadrupole_coupling_size_MHz": 0.194, "highest_NQR_line_MHz": 0.147}, "H34": {"Vzz_1e21_V_per_m2": 2.79, "asymmetry": 0.03, "isotope": "2H", "quadrupole_coupling_size_MHz": 0.193, "highest_NQR_line_MHz": 0.146}, "H35": {"Vzz_1e21_V_per_m2": 2.93, "asymmetry": 0.06, "isotope": "2H", "quadrupole_coupling_size_MHz": 0.202, "highest_NQR_line_MHz": 0.155}, "O1": {"Vzz_1e21_V_per_m2": -14.0, "asymmetry": 0.31, "isotope": "17O", "quadrupole_coupling_size_MHz": 8.67, "highest_NQR_line_MHz": 2.56}, "O2": {"Vzz_1e21_V_per_m2": 16.2, "asymmetry": 0.28, "isotope": "17O", "quadrupole_coupling_size_MHz": 10.1, "highest_NQR_line_MHz": 2.97}, "O3": {"Vzz_1e21_V_per_m2": 16.4, "asymmetry": 0.3, "isotope": "17O", "quadrupole_coupling_size_MHz": 10.1, "highest_NQR_line_MHz": 2.98}, "O4": {"Vzz_1e21_V_per_m2": -14.0, "asymmetry": 0.1, "isotope": "17O", "quadrupole_coupling_size_MHz": 8.69, "highest_NQR_line_MHz": 2.6}, "O5": {"Vzz_1e21_V_per_m2": 15.8, "asymmetry": 0.42, "isotope": "17O", "quadrupole_coupling_size_MHz": 9.81, "highest_NQR_line_MHz": 2.85}, "O6": {"Vzz_1e21_V_per_m2": -14.0, "asymmetry": 0.32, "isotope": "17O", "quadrupole_coupling_size_MHz": 8.68, "highest_NQR_line_MHz": 2.55}, "N": {"Vzz_1e21_V_per_m2": -10.2, "asymmetry": 0.01, "Vzz_axis": "at 85° to its shortest bond (to C)", "isotope": "14N", "quadrupole_coupling_size_MHz": 5.03, "highest_NQR_line_MHz": 3.79}}}, "ground_state": {"method": "r²SCAN+rVV10", "program": "dft", "energy_above_hull_meV_per_atom": 164, "magnetic_order": "none"}, "notes_on_the_results": {"notes": ["By Löwdin's projections, N's p orbital along the axis of Vzz holds 1.62 electrons, and the two across it 1.18 each on average. These counts move charge from anions to cations, so they compare only between sites with like neighbours, and to about 0.03 electron. In our tests such counts followed large changes of a gradient, but not always those of about 10%.", "Where the asymmetry is near 1, Vzz's sign and axis say little.", "The remaining notes are on the crystal's structure and ground state.", "Its volume ends 6% smaller than in the measured structure from which it began. The calculation leaves out thermal and zero-point expansion."]}, "run_times": {"this_property": ["r²SCAN+rVV10 single point with electric field gradients (71 atoms, 72 k-points): 48 s on 16 vCPUs (AMD EPYC).", "r²SCAN+rVV10 single point (71 atoms, 72 k-points): 71 s on 16 vCPUs (AMD EPYC).", "Together these used 32 vCPU-minutes."]}}